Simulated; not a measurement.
{"material": "amorphous SiO₂/largely crystalline HfO₂ with an oxide layer of 75% V and 25% W", "family": "dipole layers between amorphous silica and largely crystalline hafnia", "design": {"dopant": "W", "codopant": "V", "share": 75}, "added_cations_1e14_per_cm2": {"V": 5.44, "W": 1.81}, "method": "Learned potentials made this structure. NEP89 quenched the two films, and PET-MAD relaxed them, and then, with every mass set to 25 u, melted the middle of the stack at 5000 K, held it at 3200 K for 4.5 ps, cooled it to 1400 K in 9 ps and then to 100 K, and relaxed it. r²SCAN at 500 eV (PAW, Γ point, dipole correction) then relaxed it for up to 12 steps, towards 0.12 eV/Å. Atoms tagged 0 stayed where the potentials put them, and those tagged 2 moved as one body. The undoped stacks' and crystalline oxides' values were calculated beforehand in the DFT code, with the same PAW files. A threshold shift is the vacuum step of a blank, which is the same stack with a layer of HfO₂, less this stack's.", "check_against_measurements": "This method missed its check: for six elements, differences between mean shifts were 0.32 V off, where 0.25 was allowed and predicting no change gives 0.44. That supports a large change's direction, and not its size. The other quantities are unchecked. No measured shift was compared for V. No measured shift was compared for W.", "limits": "There is no silicon channel, gate metal or fixed charge, and the layer was put at the interface by hand. The potentials have no explicit long-range electrostatics. PET-MAD's energies favour large dipoles more than r²SCAN's do, so it probably exaggerates differences between layers. The slab's free faces can set its gap. The melt's height is fixed by an assumed volume for each oxide, which the added thickness mostly repeats.", "note": "This is one small glass. Its step scatters from glass to glass by 0.6 to 1.2 V, depending on the layer, so only the mean of many is a prediction. A state's shares are as the DFT code divides it among the atoms, and another division would give other shares.", "zero_of_the_shifts": "The blank only adds HfO₂ to HfO₂, which should shift nothing, yet its vacuum step lies 0.26 ± 0.05 V from that of the stack with no layer, for an unknown cause. So the zero of these shifts is unsure by about that much, and those from the blank were mostly more negative than the measured ones. This layer's mean shift is negative from the blank and positive from the stack with no layer, so the calculation doesn't show which way it moves a threshold.", "threshold_shift_of_all_cells_V": {"mean": -0.19, "standard_error": 0.072, "cells": 119, "mean_from_the_stack_with_no_layer": 0.081}, "r2SCAN": {"vacuum_step_hafnia_less_silica_eV": -3.007, "slab_gap_eV": 0.377, "highest_filled_state_shares": {"Si": 0.02, "O": 0.97, "Hf": 0.0, "V": 0.01, "W": 0.0}, "lowest_empty_state_shares": {"Si": 0.0, "O": 0.24, "Hf": 0.04, "V": 0.72, "W": 0.0}, "threshold_shift_V": 1.611, "largest_force_left_eV_per_angstrom": 0.073, "dopants": {"V": {"effective_coordination_number": 4.05, "oxygen_bond_angstrom": 1.739, "share_of_its_oxygens_on_Si": 0.3, "share_of_its_oxygens_on_Hf": 0.52}, "W": {"effective_coordination_number": 4.49, "oxygen_bond_angstrom": 1.841, "share_of_its_oxygens_on_Si": 0.1, "share_of_its_oxygens_on_Hf": 0.5}}, "Si_O_Si_bridges": 42, "oxygens_on_one_Si": 12, "O_O_bonds": 0}, "structure_from_the_learned_potentials": {"cell_angstrom": [10.5, 10.5, 30.0], "elements": "Si O O Si O O O O O O O O O O Si O O O O Si O Si O Si O O O Si O O Si O Si Si O O O O O Si O O Si Si Si Si Si O O O O O O Si Si O O O Si Si Si Si O O O O O O Si Si O O O O Hf O O Hf Hf O O Hf O O O O O Hf Hf O O Hf Hf O O Hf O O O O O Hf O O O Hf Hf Hf O O Hf O O O Hf O O O O O O O O Hf O Hf Hf Hf Hf O O O O O O O O Hf Hf Hf Hf O O O O O O O O O O O V V V O O O V O O O O O V O O W V O O O W", "tags": "10011111001101001000000010101101100110010001010000011001001111001111100122122122222111111222112121112121222112121222112211221121211122121222111111111111111111111111111111111", "positions_angstrom": [[5.678, 5.375, 9.803], [6.033, 1.217, 6.226], [3.886, 8.082, 8.542], [0.662, 5.192, 13.98], [0.028, 1.579, 11.333], [10.024, 7.272, 11.16], [0.094, 0.753, 8.854], [6.396, 3.931, 10.044], [4.447, 2.524, 7.953], [1.002, 2.716, 5.19], [4.683, 3.233, 15.015], [7.971, 2.235, 11.204], [8.086, 0.843, 7.912], [1.543, 7.642, 9.651], [3.244, 1.565, 8.483], [6.092, 9.52, 7.759], [0.334, 5.058, 12.406], [9.304, 9.105, 7.961], [6.905, 5.936, 5.955], [1.547, 9.244, 5.793], [5.449, 5.414, 8.205], [9.769, 4.477, 8.422], [0.288, 3.91, 7.322], [2.596, 6.413, 5.916], [6.05, 0.5, 12.453], [10.462, 9.365, 5.514], [8.701, 10.373, 10.351], [6.982, 0.121, 6.929], [10.146, 4.471, 15.064], [6.591, 6.589, 10.397], [2.14, 1.703, 5.804], [8.567, 4.877, 11.223], [0.299, 7.28, 15.875], [4.805, 9.402, 8.73], [7.857, 9.764, 5.86], [8.826, 3.348, 9.081], [0.576, 6.768, 14.36], [8.753, 5.523, 7.732], [1.642, 5.239, 5.318], [0.963, 0.825, 10.234], [5.622, 3.816, 6.054], [9.032, 7.354, 5.898], [8.516, 5.862, 6.168], [7.131, 1.067, 13.528], [4.952, 2.414, 6.402], [8.991, 1.03, 11.494], [9.152, 8.893, 6.326], [4.192, 6.049, 5.897], [2.104, 0.169, 5.252], [2.278, 7.878, 5.211], [9.487, 4.816, 5.307], [2.411, 1.544, 9.922], [0.97, 9.799, 10.818], [5.515, 5.344, 6.57], [2.284, 7.912, 8.294], [5.288, 9.658, 10.245], [2.138, 6.531, 7.471], [2.01, 1.713, 7.44], [9.161, 0.008, 8.791], [0.859, 8.194, 10.982], [9.999, 5.619, 11.126], [7.921, 3.622, 10.418], [3.814, 0.082, 8.32], [1.738, 9.137, 7.397], [0.085, 5.161, 9.664], [8.592, 0.525, 12.984], [4.484, 5.594, 10.899], [3.876, 9.603, 12.464], [5.418, 9.655, 11.856], [0.465, 4.179, 5.732], [3.65, 2.209, 5.455], [1.285, 0.56, 13.963], [7.27, 10.062, 24.744], [2.023, 3.051, 24.761], [9.09, 8.466, 20.841], [2.023, 10.056, 24.749], [4.466, 6.548, 24.81], [1.68, 8.389, 20.538], [5.895, 3.051, 23.27], [9.71, 3.055, 24.807], [7.27, 3.059, 24.737], [0.65, 10.057, 23.278], [9.712, 6.558, 24.801], [2.826, 10.163, 20.493], [5.048, 7.049, 18.38], [6.342, 3.21, 21.129], [0.93, 3.365, 21.121], [6.573, 2.615, 15.607], [5.085, 2.971, 19.442], [2.022, 6.558, 24.76], [4.466, 3.046, 24.805], [0.652, 3.058, 23.286], [2.822, 5.044, 20.86], [3.741, 1.55, 19.073], [10.035, 4.806, 22.992], [5.207, 7.945, 20.253], [2.059, 8.304, 22.798], [5.232, 9.641, 18.491], [7.91, 10.156, 17.649], [2.828, 0.25, 16.531], [7.307, 8.306, 22.793], [5.841, 5.372, 17.526], [10.033, 8.307, 22.986], [6.956, 4.935, 19.247], [2.062, 4.809, 22.805], [8.565, 8.306, 24.375], [3.314, 1.299, 24.383], [8.03, 1.87, 20.758], [8.773, 6.231, 20.809], [7.308, 4.814, 22.788], [3.269, 10.204, 18.392], [4.466, 10.049, 24.808], [3.461, 6.99, 20.808], [9.712, 10.056, 24.8], [8.562, 1.306, 24.372], [7.306, 1.307, 22.786], [0.18, 8.923, 15.819], [2.571, 8.859, 14.847], [10.034, 1.31, 22.988], [4.779, 1.3, 22.986], [3.593, 3.107, 21.038], [8.374, 3.171, 16.399], [4.784, 4.802, 22.995], [3.314, 8.298, 24.383], [4.205, 4.79, 19.196], [2.984, 6.371, 17.987], [8.562, 4.806, 24.375], [2.263, 1.703, 20.592], [5.896, 10.052, 23.275], [0.326, 9.772, 21.272], [8.292, 10.323, 20.538], [1.575, 6.8, 16.746], [2.058, 1.311, 22.798], [4.782, 8.3, 22.992], [8.796, 3.75, 20.79], [7.272, 6.558, 24.754], [10.417, 7.954, 19.574], [0.653, 6.557, 23.283], [5.901, 6.552, 23.28], [3.318, 4.8, 24.388], [10.347, 4.927, 20.015], [9.35, 1.689, 19.172], [6.113, 6.374, 21.196], [0.943, 6.363, 21.238], [4.102, 5.577, 16.42], [6.732, 0.708, 15.091], [1.732, 5.277, 19.179], [4.097, 7.04, 13.288], [6.172, 8.332, 12.356], [7.112, 2.69, 13.718], [1.063, 10.473, 18.698], [9.704, 4.68, 18.131], [9.063, 4.77, 16.479], [0.236, 1.358, 18.22], [7.427, 5.093, 20.84], [2.705, 8.275, 18.708], [7.322, 5.372, 16.3], [5.703, 3.317, 17.532], [3.063, 8.319, 13.293], [7.335, 8.239, 19.591], [2.178, 4.632, 14.212], [0.253, 1.104, 16.446], [6.611, 1.41, 19.404], [9.453, 6.613, 16.414], [3.337, 4.167, 15.474], [1.324, 2.475, 18.839], [6.409, 5.647, 12.983], [1.336, 10.353, 15.5], [5.654, 6.613, 12.008], [1.747, 7.859, 12.279], [5.712, 9.694, 21.078], [2.522, 3.412, 16.604], [6.969, 10.028, 19.052]]}, "structure_after_r2SCAN": {"cell_angstrom": [10.5, 10.5, 30.0], "elements": "Si O O Si O O O O O O O O O O Si O O O O Si O Si O Si O O O Si O O Si O Si Si O O O O O Si O O Si Si Si Si Si O O O O O O Si Si O O O Si Si Si Si O O O O O O Si Si O O O O Hf O O Hf Hf O O Hf O O O O O Hf Hf O O Hf Hf O O Hf O O O O O Hf O O O Hf Hf Hf O O Hf O O O Hf O O O O O O O O Hf O Hf Hf Hf Hf O O O O O O O O Hf Hf Hf Hf O O O O O O O O O O O V V V O O O V O O O O O V O O W V O O O W", "tags": "10011111001101001000000010101101100110010001010000011001001111001111100122122122222111111222112121112121222112121222112211221121211122121222111111111111111111111111111111111", "positions_angstrom": [[5.744, 5.406, 9.786], [6.033, 1.217, 6.226], [3.886, 8.082, 8.542], [0.719, 5.113, 13.933], [0.036, 1.562, 11.331], [10.084, 7.236, 11.254], [0.122, 0.693, 8.882], [6.426, 3.953, 10.051], [4.447, 2.524, 7.953], [1.002, 2.716, 5.19], [4.786, 3.192, 14.928], [7.974, 2.21, 11.191], [8.086, 0.843, 7.912], [1.511, 7.658, 9.638], [3.244, 1.565, 8.483], [6.092, 9.52, 7.759], [0.38, 4.96, 12.377], [9.304, 9.105, 7.961], [6.905, 5.936, 5.955], [1.547, 9.244, 5.793], [5.449, 5.414, 8.205], [9.769, 4.477, 8.422], [0.288, 3.91, 7.322], [2.596, 6.413, 5.916], [6.051, 0.569, 12.447], [10.462, 9.365, 5.514], [8.705, 10.35, 10.344], [6.982, 0.121, 6.929], [10.268, 4.332, 15.055], [6.721, 6.604, 10.34], [2.14, 1.703, 5.804], [8.607, 4.842, 11.239], [0.231, 7.134, 15.866], [4.805, 9.402, 8.73], [7.857, 9.764, 5.86], [8.848, 3.335, 9.086], [0.554, 6.672, 14.344], [8.753, 5.523, 7.732], [1.642, 5.239, 5.318], [0.99, 0.788, 10.256], [5.622, 3.816, 6.054], [9.032, 7.354, 5.898], [8.516, 5.862, 6.168], [7.178, 1.096, 13.499], [4.952, 2.414, 6.402], [9.004, 1.009, 11.472], [9.152, 8.893, 6.326], [4.192, 6.049, 5.897], [2.104, 0.169, 5.252], [2.278, 7.878, 5.211], [9.487, 4.816, 5.307], [2.424, 1.522, 9.935], [1.015, 9.779, 10.921], [5.515, 5.344, 6.57], [2.284, 7.912, 8.294], [5.27, 9.668, 10.256], [2.138, 6.531, 7.471], [2.01, 1.713, 7.44], [9.166, -0.001, 8.782], [0.906, 8.166, 11.012], [10.034, 5.587, 11.126], [7.945, 3.606, 10.416], [3.814, 0.082, 8.32], [1.738, 9.137, 7.397], [0.097, 5.172, 9.654], [8.607, 0.497, 12.961], [4.606, 5.701, 10.924], [3.934, 9.592, 12.526], [5.448, 9.709, 11.851], [0.465, 4.179, 5.732], [3.65, 2.209, 5.455], [1.264, 0.362, 13.919], [7.333, 9.905, 24.695], [2.085, 2.894, 24.712], [9.129, 8.303, 20.804], [2.086, 9.898, 24.7], [4.529, 6.391, 24.761], [1.735, 8.233, 20.496], [5.958, 2.894, 23.221], [9.773, 2.898, 24.758], [7.333, 2.901, 24.688], [0.713, 9.899, 23.229], [9.774, 6.401, 24.752], [2.883, 9.988, 20.454], [5.084, 6.886, 18.329], [6.407, 3.1, 21.051], [0.99, 3.198, 21.079], [6.72, 2.676, 15.565], [5.115, 2.782, 19.389], [2.085, 6.401, 24.711], [4.529, 2.888, 24.756], [0.715, 2.9, 23.238], [2.895, 4.87, 20.812], [3.781, 1.365, 19.018], [10.098, 4.648, 22.943], [5.234, 7.772, 20.18], [2.122, 8.146, 22.749], [5.28, 9.464, 18.452], [7.955, 9.996, 17.62], [2.849, 0.088, 16.485], [7.37, 8.148, 22.744], [5.871, 5.217, 17.455], [10.096, 8.15, 22.937], [7.058, 4.872, 19.158], [2.124, 4.651, 22.756], [8.628, 8.149, 24.326], [3.377, 1.141, 24.334], [8.092, 1.707, 20.689], [8.828, 6.071, 20.785], [7.371, 4.656, 22.74], [3.308, 10.038, 18.318], [4.528, 9.891, 24.759], [3.517, 6.817, 20.79], [9.774, 9.899, 24.752], [8.624, 1.149, 24.323], [7.368, 1.149, 22.737], [0.142, 8.779, 15.837], [2.564, 8.696, 14.864], [10.097, 1.152, 22.939], [4.842, 1.142, 22.937], [3.641, 2.924, 20.984], [8.58, 2.94, 16.452], [4.847, 4.645, 22.946], [3.377, 8.141, 24.334], [4.277, 4.626, 19.155], [2.98, 6.211, 17.918], [8.625, 4.648, 24.326], [2.299, 1.527, 20.524], [5.959, 9.894, 23.226], [0.378, 9.618, 21.234], [8.335, 10.162, 20.502], [1.503, 6.646, 16.76], [2.121, 1.153, 22.749], [4.845, 8.142, 22.943], [8.845, 3.603, 20.732], [7.335, 6.4, 24.705], [10.465, 7.786, 19.552], [0.716, 6.399, 23.234], [5.964, 6.395, 23.231], [3.38, 4.642, 24.339], [10.408, 4.78, 19.977], [9.421, 1.528, 19.151], [6.168, 6.205, 21.147], [1.009, 6.194, 21.195], [4.116, 5.432, 16.385], [6.778, 0.759, 15.064], [1.798, 5.106, 19.141], [4.255, 7.048, 13.322], [6.264, 8.409, 12.33], [7.257, 2.723, 13.69], [1.136, 10.339, 18.681], [9.797, 4.554, 18.106], [9.166, 4.564, 16.442], [0.3, 1.218, 18.161], [7.475, 4.934, 20.766], [2.764, 8.109, 18.676], [7.313, 4.972, 16.157], [5.751, 3.175, 17.517], [3.155, 8.25, 13.285], [7.392, 8.066, 19.54], [2.259, 4.613, 14.143], [0.306, 0.962, 16.416], [6.657, 1.239, 19.375], [9.372, 6.436, 16.359], [3.398, 4.045, 15.373], [1.391, 2.342, 18.766], [6.618, 5.756, 12.955], [1.356, 10.153, 15.452], [5.842, 6.687, 11.957], [1.896, 7.744, 12.229], [5.775, 9.516, 21.019], [2.58, 3.232, 16.464], [7.009, 9.85, 19.017]]}, "run_times": ["melt and quench of 2 cells with the learned potential PET-MAD, 64 runs (173 atoms): 3,516 to 6,441 s each on 4 vCPUs (AMD EPYC).", "r²SCAN relaxation, 128 runs (173 atoms): 107 to 1,546 s each on 16 vCPUs (AMD EPYC, Intel Xeon).", "HSE06 single point, 4 runs (173 atoms): 647 to 3,188 s each on 16 vCPUs (AMD EPYC, Intel Xeon)."]}